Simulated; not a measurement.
{"formula": "LiTlReCl6", "space_group": "P-31c", "property": "electric field gradients and quadrupole couplings", "method": {"name": "r²SCAN+rVV10", "program": "dft", "known_error": "In our tests on 74 crystals, none a known magnet or with a U, 83 quadrupole couplings lay typically 10% from the measured ones, but small ones can be far off, and in four salts with nearly degenerate d orbitals Fe's Mössbauer splittings were mostly 1.6 to 3 times too large."}, "notes": ["The gradients are for atoms at rest. Vzz is the tensor's principal value of largest size. A coupling is the size of eQVzz/h, for the isotope's tabulated quadrupole moment Q (Stone, IAEA, INDC(NDS)-0833, 2021). The gradients are calculated with harder PAW data than usual, which can change the gradients at elements other than Re by about a tenth.", "Spin–orbit coupling is left out, which can move the gradients at and beside Tl and Re. In our tests it moved some heavy elements' by next to nothing, and Bi's in Bi₂Se₃ by over half.", "The gradients are those of the magnetic state, whose order, uneven filling of the orbitals or slight distortion can give a site a gradient or an asymmetry that the structure's symmetry forbids. Where it makes a site's atoms differ, the largest is given. An NQR line leaves out the hyperfine field of that order, which would split it.", "The remaining notes are on the crystal's structure and ground state.", "Without a U, the gap in r²SCAN+rVV10 of a compound with moments on an open d shell can be several times too narrow.", "With spin–orbit coupling a gap in r²SCAN+rVV10 is usually too narrow, so it needn't be nearer the real one than the gap without.", "The magnetic orders were compared without spin–orbit coupling, which is strong on Re, and can change which is lowest.", "r²SCAN+rVV10 can choose the wrong magnetic order, or give one to a crystal that really has none."], "caution": "Some of these results are doubtful; see the notes after them.", "values": {"sites": {"Li": {"Vzz_1e21_V_per_m2": 0.011, "asymmetry": 0.05, "isotope": "7Li", "quadrupole_coupling_size_MHz": 0.011, "highest_NQR_line_MHz": 0.005}, "Tl": {"Vzz_1e21_V_per_m2": -6.87, "asymmetry": 0.02}, "Re": {"Vzz_1e21_V_per_m2": 0.181, "asymmetry": 0.86, "Vzz_axis": "towards a neighbouring Cl", "isotope": "187Re", "quadrupole_coupling_size_MHz": 8.5, "highest_NQR_line_MHz": 2.3}, "Cl": {"Vzz_1e21_V_per_m2": 14.8, "asymmetry": 0.23, "isotope": "35Cl", "quadrupole_coupling_size_MHz": 29.3, "highest_NQR_line_MHz": 14.8}}}, "structure": {"cell": {"a": 6.355, "c": 13.867}, "sites": [["Li", "2c", "1/3", "2/3", 0.25], ["Tl", "2b", 0, 0, 0], ["Re", "2d", "2/3", "1/3", 0.25], ["Cl", "12i", 0.0198, 0.3752, 0.6513]], "relaxed_in": "r²SCAN+rVV10", "starting_structure": "a calculated one from the Alexandria database"}, "ground_state": {"method": "r²SCAN+rVV10", "program": "dft", "energy_above_hull_meV_per_atom": 37, "magnetic_order": "antiferromagnetic"}, "notes_on_the_results": {"notes": ["By Löwdin's projections, Re's d orbitals hold 5.28 electrons, and dxy + dx²−y² − (dxz + dyz)/2 − dz² is 0.00, with z along the axis of Vzz. These counts move charge from anions to cations, so they compare only between sites with like neighbours, and to about 0.03 electron. A positive imbalance makes Vzz more positive, but uneven p orbitals, which aren't counted, often outweigh it.", "Where the asymmetry is near 1, Vzz's sign and axis say little.", "The remaining notes are on the crystal's structure and ground state.", "The ground state's band edges weren't searched for again with spin–orbit coupling, so its gap with that may be too wide."]}, "run_times": {"this_property": ["r²SCAN+rVV10 single point with electric field gradients (36 atoms, 54 k-points, spin-polarised, 800 eV cutoff): 8.4 min on 16 vCPUs (Intel Xeon).", "r²SCAN+rVV10 single point (36 atoms, 54 k-points, spin-polarised): 83 s on 16 vCPUs (Intel Xeon).", "Together these used 2.6 vCPU-hours."]}}